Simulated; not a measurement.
{"formula": "Ag2ZrF6", "space_group": "P4_2/mnm", "property": "electric field gradients and quadrupole couplings", "method": {"name": "r²SCAN", "program": "dft", "known_error": "In our tests on 74 crystals, 83 quadrupole couplings of various elements lay typically 10% from the measured ones, and within 25% four times in five, though small ones can be far off."}, "notes": ["The gradients are for atoms at rest. Vzz is the tensor's principal value of largest size. A coupling is the size of eQVzz/h, for the isotope's tabulated quadrupole moment Q (Stone, IAEA, INDC(NDS)-0833, 2021). A site's number counts its element's sites in the structure's order.", "The remaining notes are on the crystal's structure and ground state.", "r²SCAN puts Cu's and Ag's filled d levels too high, so such a compound's gap is typically 1 to 2 eV too narrow, and can close."], "caution": "Some of these results are doubtful; see the notes after them.", "values": {"sites": {"Ag": {"Vzz_1e21_V_per_m2": -3.09, "asymmetry": 0.89}, "Zr": {"Vzz_1e21_V_per_m2": 3.22, "asymmetry": 0.37, "Vzz_axis": "at right angles to c", "isotope": "91Zr", "quadrupole_coupling_size_MHz": 13.7, "highest_NQR_line_MHz": 4.0}, "F1": {"Vzz_1e21_V_per_m2": -3.4, "asymmetry": 0.97}, "F2": {"Vzz_1e21_V_per_m2": -3.71, "asymmetry": 0.77}}}, "structure": {"cell": {"a": 5.303, "c": 10.72}, "sites": [["Ag", "4e", 0, 0, 0.337], ["Zr", "2a", 0, 0, 0], ["F", "4f", 0.2686, 0.2686, 0], ["F", "8j", 0.3159, 0.3159, 0.3622]], "relaxed_in": "r²SCAN", "starting_structure": "a calculated one from the Alexandria database"}, "ground_state": {"method": "r²SCAN", "program": "dft", "energy_above_hull_meV_per_atom": 53, "magnetic_order": "none"}, "notes_on_the_results": {"notes": ["Where the asymmetry is near 1, Vzz's sign and axis say little.", "The remaining notes are on the crystal's structure and ground state.", "The crystal lies 53 meV per atom above another structure of this formula, one built by analogy with a form of K₂ZrF₆, in space group C2/c."]}, "run_times": {"this_property": ["r²SCAN single point with electric field gradients (18 atoms, 128 k-points): 13 s on 4 vCPUs (AMD EPYC)."]}}